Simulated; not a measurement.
{"formula": "Tl2Sn2S5", "space_group": "C2/c", "property": "band gap", "method": {"name": "HSE06, without phonons or spin–orbit coupling, but for the values that name the coupling", "program": "dft", "known_error": "In our tests on 150 semiconductors to which it gave 1 to 4 eV, HSE06 missed the measured gap by 0.3 eV on average, and was up to about 1 eV too narrow in ionic ones."}, "notes": ["HSE06's band edges were sought on its k-mesh, at points where the ground state's bands lie at or near their edges, and where its own levels pointed to a narrower gap. So a place that symmetry doesn't fix is usually taken from those bands, and is only rough.", "The change that spin–orbit coupling makes to the gap is from HSE06 made self-consistent with it.", "Coordinates of k are in the reciprocal axes of the conventional cell."], "structure": {"cell": {"a": 11.127, "b": 7.659, "c": 11.554, "beta": 108.38}, "sites": [["Tl", "8f", 0.2205, 0.3263, 0.317], ["Sn", "8f", 0.0934, 0.1577, 0.941], ["S", "4e", 0, 0.674, 0.25], ["S", "8f", 0.0128, 0.1398, 0.1155], ["S", "8f", 0.1962, 0.4515, 0.0396]], "relaxed_in": "r²SCAN+rVV10", "starting_structure": "a measured one from the Crystallography Open Database"}, "values": {"band_gap_eV": 2.12, "gap_type": "indirect", "valence_top_at": "zone-boundary point k = (1, 0, 0)", "conduction_bottom_at": "near k = (0, 0.18, 0)", "least_direct_gap_eV": 2.2, "least_direct_gap_at": "near k = (0, 0.28, 0)", "band_gap_with_spin_orbit_eV": 2.1, "least_direct_gap_with_spin_orbit_eV": 2.17}, "measured": ["Measured: band gap 1.17 eV."], "ground_state": {"method": "r²SCAN+rVV10", "program": "dft", "energy_above_hull_meV_per_atom": 10, "band_gap_eV": 1.63, "band_gap_with_spin_orbit_eV": 1.62, "magnetic_order": "none"}, "run_times": {"this_property": ["HSE06 single point with band energies, 2 runs (18 atoms): 26 s (15 k-points, bands at 4 k-points) and 42 s (24 k-points, bands at 5 k-points) on 16 vCPUs (AMD EPYC).", "HSE06+SOC single point with band energies (18 atoms, 15 k-points, bands at 4 k-points): 86 s on 32 vCPUs (AMD EPYC).", "Together these used 64 vCPU-minutes."]}}